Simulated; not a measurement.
{"formula": "GdAl2", "space_group": "Fd-3m", "property": "the elastic constants, and the bulk, shear and Young's moduli", "method": {"name": "small strains, starting from the crystal as relaxed in LAK", "program": "VASP 6.6.1", "run_in": "LAK", "as_run": ["VASP strained the relaxed crystal, in LAK."], "in_general": "The cell is strained slightly along each independent direction, its atoms are relaxed, and the elastic constants are read from the stresses, in the ground state's own method and magnetic order. The moduli are Hill's means for a dense polycrystal at 0 K. They say how a perfect crystal gives at first, and nothing of when it yields or breaks. Our DFT code, VASP or ABINIT gives the forces and stresses, and our own scripts fit the constants to them. Outside our DFT code they also relax the atoms, and they correct VASP's stress for its cutoff."}, "notes": ["VASP strained the relaxed crystal, in LAK."], "structure": {"origin_choice": 2, "cell": {"a": 7.934}, "sites": [["Gd", "8a", 0.125, 0.125, 0.125], ["Al", "16d", 0.5, 0.5, 0.5]], "relaxed_in": "LAK", "starting_structure": "a calculated one from the Materials Project"}, "values": {"bulk_modulus_in_GPa": 84, "shear_modulus_in_GPa": 69, "Young's_modulus_in_GPa": 162}, "notes_on_the_results": {"notes": ["Elastic constants in GPa (atoms relaxed under strains of about 2%): C₁₁ = 184, C₁₂ = 33.8, C₄₄ = 65.1.", "A polycrystal, by Hill's mean: bulk modulus 84.0 GPa, shear modulus 69.0 GPa, Young's modulus 162 GPa, Poisson's ratio 0.18."]}, "run_times": {"this_calculation": ["The learned potential PET-OMat, finite-difference Hessian to precondition DFT's relaxation, 3 runs (6 atoms): 1 to 8 s each on 4 vCPUs (Intel Xeon), summing to 17 s.", "VASP, LAK relaxation in a fixed cell for the elastic constants, 2 runs (6 atoms, 12×12×12 k-mesh, spin-polarised, 3 steps): 17 to 23 min each on 32 vCPUs.", "VASP, LAK relaxation in a fixed cell for the elastic constants (6 atoms, 12×12×12 k-mesh, spin-polarised, 1 step): 4.4 min on 16 vCPUs (Intel Xeon).", "Together these used 23 vCPU-hours."]}}